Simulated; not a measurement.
{"formula": "Cs3(BH4)(B12H12)", "space_group": "P23", "property": "infrared spectrum", "method": {"name": "r²SCAN, from the harmonic vibrations at Γ and the Born charges", "program": "dft", "known_error": "In our tests of r²SCAN on 200 measured infrared and Raman lines of 41 crystals, half of the frequencies were within 1.6% and nine in ten within 7%, soft ones worst, but no intensity was compared with a measurement."}, "notes": ["By symmetry, the optical modes are 7A + 7E, seen in Raman spectra alone; and 24T, seen in both Raman and infrared spectra.", "Only a few kinds of bond are examined in naming a mode's motion, so it may also stretch others.", "The lines are at their harmonic, transverse frequencies, and a negative one is imaginary. Stability away from Γ wasn't calculated. Intensities are areas, averaged over directions and for a mole of the formula as it's written. A relative one has the largest as 100, and is null where symmetry forbids the line. Only the main shares of the kinetic energy are given.", "Harmonic stretches of bonds to H lie several per cent above the real ones.", "The remaining notes are on the crystal's structure and ground state.", "The gap in r²SCAN is typically 20 to 30% too narrow, by our tests."], "values": {"infrared_active_lines": 24, "strongest_line_cm-1": null, "as_calculated_for_the_unstable_structure": {"strongest_line_cm-1": 2608, "its_intensity_km_per_mol": 5946, "total_intensity_km_per_mol": 9046, "highest_polar_longitudinal_frequency_cm-1": 2625, "lines": [{"frequency_cm-1": -61, "symmetry": "T", "relative_intensity": 0, "raman_active": true, "kinetic_energy": "B 78%, H 22%", "motion": "turns B₁₂H₁₂ groups"}, {"frequency_cm-1": 21, "symmetry": "T", "relative_intensity": 1, "raman_active": true, "kinetic_energy": "Cs 78%, B 20%"}, {"frequency_cm-1": 34, "symmetry": "T", "relative_intensity": 0, "raman_active": true, "kinetic_energy": "Cs 95%"}, {"frequency_cm-1": 89, "symmetry": "T", "relative_intensity": 1, "raman_active": true, "kinetic_energy": "B 48%, Cs 46%"}, {"frequency_cm-1": 100, "symmetry": "T", "relative_intensity": 7, "raman_active": true, "kinetic_energy": "B 67%, H 24%", "motion": "shifts BH₄ groups"}, {"frequency_cm-1": 219, "symmetry": "T", "relative_intensity": 0, "raman_active": true, "kinetic_energy": "H 100%", "motion": "turns BH₄ groups"}, {"frequency_cm-1": 539, "symmetry": "E", "relative_intensity": null, "raman_active": true, "kinetic_energy": "B 83%, H 17%", "motion": "stretches B–B antisymmetrically"}, {"frequency_cm-1": 549, "symmetry": "T", "relative_intensity": 0, "raman_active": true, "kinetic_energy": "B 85%, H 15%", "motion": "stretches B–B antisymmetrically"}, {"frequency_cm-1": 585, "symmetry": "T", "relative_intensity": 0, "raman_active": true, "kinetic_energy": "B 82%, H 18%", "motion": "stretches B–B antisymmetrically"}, {"frequency_cm-1": 603, "symmetry": "E", "relative_intensity": null, "raman_active": true, "kinetic_energy": "B 89%", "motion": "stretches B–B antisymmetrically"}, {"frequency_cm-1": 670, "symmetry": "T", "relative_intensity": 0, "raman_active": true, "kinetic_energy": "B 62%, H 38%", "motion": "stretches B–B antisymmetrically"}, {"frequency_cm-1": 693, "symmetry": "A", "relative_intensity": null, "raman_active": true, "kinetic_energy": "B 65%, H 35%", "motion": "stretches B–B antisymmetrically"}, {"frequency_cm-1": 708, "symmetry": "T", "relative_intensity": 0, "raman_active": true, "kinetic_energy": "H 54%, B 46%"}, {"frequency_cm-1": 734, "symmetry": "A", "relative_intensity": null, "raman_active": true, "kinetic_energy": "H 75%, B 25%", "motion": "bends B₁₂H₁₂ groups"}, {"frequency_cm-1": 750, "symmetry": "T", "relative_intensity": 0, "raman_active": true, "kinetic_energy": "H 65%, B 35%", "motion": "bends B₁₂H₁₂ groups"}, {"frequency_cm-1": 752, "symmetry": "T", "relative_intensity": 0, "raman_active": true, "kinetic_energy": "H 59%, B 41%", "motion": "bends B₁₂H₁₂ groups"}, {"frequency_cm-1": 776, "symmetry": "A", "relative_intensity": null, "raman_active": true, "kinetic_energy": "B 91%", "motion": "stretches B–B symmetrically"}, {"frequency_cm-1": 778, "symmetry": "E", "relative_intensity": null, "raman_active": true, "kinetic_energy": "H 72%, B 28%", "motion": "bends B₁₂H₁₂ groups"}, {"frequency_cm-1": 791, "symmetry": "T", "relative_intensity": 0, "raman_active": true, "kinetic_energy": "B 82%, H 18%", "motion": "stretches B–B"}, {"frequency_cm-1": 858, "symmetry": "A", "relative_intensity": null, "raman_active": true, "kinetic_energy": "B 75%, H 25%", "motion": "stretches B–B antisymmetrically"}, {"frequency_cm-1": 873, "symmetry": "T", "relative_intensity": 0, "raman_active": true, "kinetic_energy": "B 72%, H 28%", "motion": "stretches B–B antisymmetrically"}, {"frequency_cm-1": 916, "symmetry": "E", "relative_intensity": null, "raman_active": true, "kinetic_energy": "H 83%, B 17%", "motion": "bends B₁₂H₁₂ groups"}, {"frequency_cm-1": 919, "symmetry": "T", "relative_intensity": 0, "raman_active": true, "kinetic_energy": "H 62%, B 38%", "motion": "bends B₁₂H₁₂ groups"}, {"frequency_cm-1": 935, "symmetry": "T", "relative_intensity": 0, "raman_active": true, "kinetic_energy": "H 67%, B 33%", "motion": "bends B₁₂H₁₂ groups"}, {"frequency_cm-1": 935, "symmetry": "T", "relative_intensity": 0, "raman_active": true, "kinetic_energy": "H 80%, B 20%", "motion": "bends B₁₂H₁₂ groups"}, {"frequency_cm-1": 938, "symmetry": "A", "relative_intensity": null, "raman_active": true, "kinetic_energy": "H 65%, B 35%", "motion": "bends B₁₂H₁₂ groups"}, {"frequency_cm-1": 960, "symmetry": "E", "relative_intensity": null, "raman_active": true, "kinetic_energy": "B 75%, H 25%", "motion": "stretches B–B"}, {"frequency_cm-1": 962, "symmetry": "T", "relative_intensity": 0, "raman_active": true, "kinetic_energy": "B 59%, H 41%", "motion": "stretches B–B"}, {"frequency_cm-1": 1067, "symmetry": "T", "relative_intensity": 4, "raman_active": true, "kinetic_energy": "H 50%, B 50%"}, {"frequency_cm-1": 1088, "symmetry": "T", "relative_intensity": 4, "raman_active": true, "kinetic_energy": "H 83%, B 17%", "motion": "bends BH₄ groups"}, {"frequency_cm-1": 1216, "symmetry": "E", "relative_intensity": null, "raman_active": true, "kinetic_energy": "H 100%", "motion": "bends BH₄ groups"}, {"frequency_cm-1": 2302, "symmetry": "A", "relative_intensity": null, "raman_active": true, "kinetic_energy": "H 100%", "motion": "stretches B–H symmetrically"}, {"frequency_cm-1": 2311, "symmetry": "T", "relative_intensity": 34, "raman_active": true, "kinetic_energy": "H 90%", "motion": "stretches B–H antisymmetrically"}, {"frequency_cm-1": 2594, "symmetry": "T", "relative_intensity": 0, "raman_active": true, "kinetic_energy": "H 92%", "motion": "stretches B–H"}, {"frequency_cm-1": 2597, "symmetry": "T", "relative_intensity": 0, "raman_active": true, "kinetic_energy": "H 92%", "motion": "stretches B–H"}, {"frequency_cm-1": 2608, "symmetry": "T", "relative_intensity": 100, "raman_active": true, "kinetic_energy": "H 91%", "motion": "stretches B–H"}, {"frequency_cm-1": 2608, "symmetry": "E", "relative_intensity": null, "raman_active": true, "kinetic_energy": "H 92%", "motion": "stretches B–H"}, {"frequency_cm-1": 2646, "symmetry": "A", "relative_intensity": null, "raman_active": true, "kinetic_energy": "H 91%", "motion": "stretches B–H"}]}}, "structure": {"cell": {"a": 7.804}, "sites": [["Cs", "3c", 0, 0.5, 0.5], ["B", "1b", 0.5, 0.5, 0.5], ["B", "12j", 0, 0.1132, 0.184], ["H", "4e", 0.4089, 0.4089, 0.4089], ["H", "12j", 0, 0.1893, 0.3166]], "relaxed_in": "r²SCAN", "starting_structure": "a calculated one from the Materials Cloud three-dimensional crystals database, as copied in the data set Massive Atomic Diversity"}, "ground_state": {"method": "r²SCAN", "program": "dft", "energy_above_hull_meV_per_atom": 33, "magnetic_order": "none"}, "notes_on_the_results": {"notes": ["No line or strength counts as a value, since the structure is unstable.", "The Born charges, as means over directions and each element's atoms, are 1.30 for Cs, 0.11 for B and −0.33 for H. A line's dipole needn't follow from the mean Born charges, since their principal values run from −0.09 to 0.43 for B and from −0.74 to −0.11 for H.", "An imaginary frequency means that in r²SCAN the crystal would distort along that vibration. Moving the atoms along the vibration at 61i cm⁻¹ would lower the space group to R3 or P2, or further, depending on how its components are combined."]}, "run_times": {"this_property": ["r²SCAN DFPT Γ-point phonons, permittivity and Born charges with their ground state (32 atoms, 3×3×3 k-mesh, further k-points of its own for the field's response): 51 s on 16 vCPUs (AMD EPYC)."]}}